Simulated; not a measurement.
{"formula": "Ba2Pt3AuBi4", "space_group": "P-4m2", "property": "orbital make-up of the electronic states", "method": {"name": "r²SCAN+rVV10, with Löwdin's projections of the states", "program": "our DFT code", "known_error": "In our tests on 61 crystals, our DFT code and VASP agreed within 0.05 eV on a centre and 1 point on a share nine times in ten, but another choice of orbitals often changes a share by 10 to 60% of itself, and typically moves a centre by 0.1 eV, or by 0.3 for an early metal's d and 0.7 for a metal's p."}, "notes": ["Our DFT code projects the states on free atoms' orbitals, made orthogonal by Löwdin's method, and our own script averages over energy, so counts and shares are approximate.", "A shell's centre is the mean energy of the middle 80% of its filled states, over all its element's atoms, and its marks are the means around their 10% and 90% points. Its count includes its share of the bonds, so a formally empty shell has one too.", "Energies are from the Fermi level, and states are counted down to −12 eV, or −17 for Ba 5p, Bi 6s and Bi 6p. A shell may have gaps between its marks, so its centre is a mean and needn't be a level. Weight in a distant band can pull a mark far out, and the centre too.", "Densities of states are of both spins, and are converged to about 5%, except beside narrow peaks and in dips. Those at the Fermi level are averaged over about 0.1 eV, so beside a steep edge they take in its tail.", "The rest of the states lies in shells that aren't named, such as most elements' outer s, or in no orbital, as between the atoms. Most metals' empty p shells aren't projected on, so their neighbours' counts and shares take in part of that weight.", "The empty d shell of Ba is projected on for the shares, and not for the counts.", "The d shell of Ba is wide enough to take in part of the neighbours' states, so its weight at the Fermi level can be too high."], "structure": {"cell": {"a": 4.944, "c": 10.852}, "sites": [["Ba", "2g", 0, 0.5, 0.2399], ["Pt", "1a", 0, 0, 0], ["Pt", "2g", 0, 0.5, 0.6196], ["Au", "1b", 0.5, 0.5, 0], ["Bi", "1c", 0.5, 0.5, 0.5], ["Bi", "1d", 0, 0, 0.5], ["Bi", "2g", 0, 0.5, 0.871]], "relaxed_in": "r²SCAN+rVV10", "starting_structure": "a calculated one from the Alexandria database"}, "values": {"filled_shells": {"Ba 5p": {"electrons_per_atom": 6.0, "centre_eV": -13.74, "lower_mark_eV": -13.9, "upper_mark_eV": -13.1}, "Pt 5d": {"electrons_per_atom": 9.2, "centre_eV": -3.04, "lower_mark_eV": -4.5, "upper_mark_eV": -1.5}, "Au 5d": {"electrons_per_atom": 9.7, "centre_eV": -4.69, "lower_mark_eV": -5.5, "upper_mark_eV": -3.2}, "Bi 6s": {"electrons_per_atom": 1.8, "centre_eV": -11.18, "lower_mark_eV": -12.5, "upper_mark_eV": -5.1}, "Bi 6p": {"electrons_per_atom": 3.6, "centre_eV": -3.31, "lower_mark_eV": -5.9, "upper_mark_eV": -0.6}}, "states_at_the_fermi_level_per_eV_per_atom": 0.47, "mean_states_per_eV_per_atom_in_ranges_from_the_fermi_level": {"−1.5 to 0 eV": 0.55, "−0.3 to 0 eV": 0.45, "0 to 0.3 eV": 0.4, "0 to 1.5 eV": 0.33}, "shares_at_the_fermi_level_percent": {"Bi 6p": 43, "Pt 5d": 22, "Ba 5d": 17, "Bi 6s": 4, "Au 5d": 2, "the rest": 12}, "states_at_the_fermi_level_per_eV_per_atom_of_its_element": {"Ba 5d": 0.39, "Pt 5d": 0.35, "Au 5d": 0.11, "Bi 6s": 0.049, "Bi 6p": 0.5}}, "ground_state": {"method": "r²SCAN+rVV10", "program": "our DFT code", "energy_above_hull_meV_per_atom": 18, "magnetic_order": "none"}, "notes_on_the_results": {"notes": ["Within 1.5 eV of the Fermi level the density of states, per eV and atom and averaged over about 0.1 eV, is highest (0.63) at −0.50 eV. Within 1.5 eV of the Fermi level it is lowest (0.25) at +1.20 eV.", "These states are calculated without spin–orbit coupling, which would split Au 5d, Ba 5p, Bi 6p and Pt 5d."]}, "run_times": {"this_property": ["Our DFT code, r²SCAN+rVV10 single point with density of states, 2 runs (10 atoms, 196 k-points, 1,014-point k-mesh for the density of states): 42 to 52 s each on 16 vCPUs (AMD EPYC).", "Of these, the runs added for the analysis of the shells (methods run: r²SCAN+rVV10) used 11 vCPU-minutes.", "Of these, the runs added for the analysis of the Fermi level (methods run: r²SCAN+rVV10) used 14 vCPU-minutes.", "A calculation may also rest on runs that weren't added for it."]}}